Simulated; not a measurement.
{"kind": "a ferroelectric domain wall's energy and its barrier to moving", "material": "ZnO", "phase": "wurtzite (P6₃mc), whose non-polar parent has flat hexagonal layers. That phase is assumed, and needn't be the stable one, nor switch in practice", "condition": "a bulk crystal strained across its polar axis, by +3% in both directions, with c relaxed, as in a film", "wall": "180° wall on (21-30), an IDB* with a kink every 2½ cells, whose step moves those kinks", "method": "Plane-wave PAW DFT at 0 K, with no applied field and no zero-point energy, in our DFT code, whose builds are named with the runs below. The main method is r²SCAN+rVV10, on whose forces the structures were relaxed. The periodic cell has 108 sites and two walls, and is 29 Å long. Its first two vectors are the single domain's, and its third was free, under that domain's own stress, so that the energies are enthalpies. The two domains were joined at a plane and relaxed, from 3 starts. The learned potential PET-MAD then relaxed 15 shaken or shifted copies of one wall, and DFT tried 1 of the other forms that it found. The step is a climbing elastic band of 7 images, on which one wall moves by 1.09 Å to its next like place, everywhere at once. PET-MAD relaxed 4 starting paths, and DFT 2 of them, with steps that the potential proposed. All that was done again in r²SCAN and PBEsol, each from its own relaxed crystal. The values in LDA and HSE06 are single points on the main method's structures, stretched to each one's own lattice, which tend to agree better than separate relaxations would. VASP 6.6.1 repeated the main method's points, with its own PAW potentials at 600 eV, and a roughly converged run put another spin state of one structure 2.3 eV higher. Our DFT code's energies are on a 4×2×1 k-mesh through Γ, where the relaxations had it shifted, at a cutoff of 540 eV (510 in HSE06). Its search for lower electronic states was on for each of those points, which were closed shells, without spin. A real wall moves far more easily, by small nuclei and with the help of heat.", "numerical_checks": "In a few early wurtzites and PbTiO₃, VASP's wall energies and barriers on the same structures lay within 3% of these. In 19 walls a search three times as wide changed no energy by over 0.1%, and lowered no barrier by over 3.4 mJ/m² (7%). In short cells of 17 wurtzites and PbTiO₃ the RPA's wall energies lay 3 to 14% over r²SCAN's, and its barriers within 9%. In AgI, CuI and CuBr its energies were 25 to 290% higher, and its barriers up to 41%. In nine fluorites its energies lay within 3%, but for the Pbca wall's, which were about 10 mJ/m² (35 to 71%) lower, and its barriers were up to 54% higher. In longer cells GaN's values moved by under 1%, and the energy and barrier of PbTiO₃'s 90° wall by 1.5 and 11%.", "series": ["The 180° wall on (21-30), an IDB* with a kink every 2½ cells, whose step moves those kinks, in bulk ZnO that is strained across its polar axis, changing the biaxial strain"], "lab_check": "No measured barrier or binding energy was found, nor any directly measured wall energy, so those are unchecked. The main method met five of six marks on walls' structure and gap, which were set beforehand. At GaN's (10-10) wall one domain's Ga layers lie 7.5 pm along c from the other's N layers, against a measured 8 ± 1 (7% less), and the wall expands by 4.7 pm, against 0 ± 4, which is the miss (1.7% of the planes' spacing; Labat et al., doi:10.1021/acsnano.5b03857). That plane is lower than (11-20), as is seen. The gap there is unchanged within 0.4%, where luminescence suggests a fall of 0.55% (arXiv:1607.04036). That met its mark only barely, so small changes of a gap shouldn't be trusted. In GaN with 31% Sc, the steps between facing columns are 2% larger for the metals, and 15% smaller for N, than those imaged in a film that its authors modelled at that share (arXiv:2312.08645).", "wall_energy_mJ_per_m2": {"r²SCAN+rVV10": 162.5, "r²SCAN": 150.1, "PBEsol": 145.9, "LDA": 168.1, "HSE06": 135.1, "r²SCAN+rVV10 in VASP": 167.2}, "barrier_to_one_step_mJ_per_m2": {"r²SCAN+rVV10": 53.0, "r²SCAN": 54.4, "PBEsol": 54.5, "LDA": 59.2, "HSE06": 56.8, "r²SCAN+rVV10 in VASP": 53.2}, "agreement": "The methods agree on the sign of the wall's energy, and span 20% of the largest value. The methods agree on the sign of the barrier, and span 10% of the largest value.", "frame": "The wall lies in the xy plane, with the domain A above it and B below, and a step moves it upwards, so that B grows. From the non-polar parent, A's cations are shifted against its anions towards +x, and B's towards −x, and at a 90° wall both towards +z as well. A row is a line of atoms along x.", "in_r²SCAN+rVV10": {"single_domain": {"lattice_Å": {"a": 3.323, "c": 5.018}, "tensile_stress_GPa": {"a": 6.1, "c": 0.0}, "change_of_polarisation_as_the_wall_passes_by_Berry_phases_µC_per_cm2": 143.5}, "expansion_across_the_wall_pm": 6, "offset_of_A's_cation_lattice_from_B's_along_x_and_y_pm": [58, 0], "rows_across_the_wall": {"columns": "element, height above the wall (Å), shift along x (Å) from the middle of its three anions in the basal plane and the two along c", "rows": ["Zn -6.9 -0.516", "Zn -6.2 -0.516", "Zn -5.8 -0.516", "Zn -5.1 -0.515", "Zn -4.7 -0.517", "Zn -4.0 -0.516", "Zn -3.6 -0.518", "Zn -2.9 -0.508", "Zn -2.5 -0.509", "Zn -1.8 -0.501", "Zn -1.5 -0.387", "Zn -0.7 -0.378", "Zn -0.4 -0.378", "Zn 0.4 0.378", "Zn 0.7 0.378", "Zn 1.5 0.387", "Zn 1.8 0.501", "Zn 2.5 0.509", "Zn 2.9 0.508", "Zn 3.6 0.518", "Zn 4.0 0.516", "Zn 4.7 0.517", "Zn 5.1 0.515", "Zn 5.8 0.516", "Zn 6.2 0.516", "Zn 6.9 0.516", "Zn 7.3 0.516"]}, "bonds_and_charges": {"about": "An ion's neighbours are the counter-ions within 1.27 times the mean of its three shortest bonds.", "in_a_domain": {"Zn": {"ions_by_number_of_neighbours": {"4": 2}, "shortest_mean_longest_bond_Å": [1.986, 1.988, 1.993], "least_and_most_Bader_charge": [1.29, 1.29]}, "O": {"least_and_most_Bader_charge": [-1.29, -1.29]}}, "within_2.9_Å_of_the_wall": {"Zn": {"ions_by_number_of_neighbours": {"4": 10}, "shortest_mean_longest_bond_Å": [1.959, 1.991, 2.053], "least_and_most_Bader_charge": [1.29, 1.29]}, "O": {"least_and_most_Bader_charge": [-1.29, -1.29]}}, "the_same_at_the_top_of_the_step": {"Zn": {"ions_by_number_of_neighbours": {"4": 10}, "shortest_mean_longest_bond_Å": [1.948, 1.998, 2.361], "least_and_most_Bader_charge": [1.29, 1.29]}, "O": {"least_and_most_Bader_charge": [-1.3, -1.29]}}}, "step": {"wall's_area_in_the_cell_Å2": 44.1, "images'_energies_meV": [0, 49, 122, 146, 141, 146, 120, 43, 0], "share_of_the_step's_dipole_by_formal_charges": [0.0, 0.13, 0.26, 0.38, 0.5, 0.62, 0.74, 0.88, 1.0], "furthest_move": "Zn, by 0.50 Å", "order": "The cell's 2 moving rows go one after another.", "field_that_would_tilt_every_image_below_the_start_to_first_order_MV_per_cm": 11.0}}, "in_r²SCAN": {"lattice_Å": {"a": 3.333, "c": 5.04}, "tensile_stress_GPa": {"a": 6.2, "c": 0.0}, "change_of_polarisation_as_the_wall_passes_by_Berry_phases_µC_per_cm2": 144.0}, "in_PBEsol": {"lattice_Å": {"a": 3.326, "c": 5.045}, "tensile_stress_GPa": {"a": 6.0, "c": 0.0}, "change_of_polarisation_as_the_wall_passes_by_Berry_phases_µC_per_cm2": 145.6}, "band_edges": {"about": "On the k-mesh, with the potentials lined up in the middles of the domains.", "r²SCAN+rVV10": {"gap_of_a_single_domain_eV": 1.235, "gap_of_the_cell_with_walls_eV": 1.23, "shifts_of_its_valence_and_conduction_edges_eV": [0.02, 0.01]}, "HSE06": {"gap_of_a_single_domain_eV": 2.51, "gap_of_the_cell_with_walls_eV": 2.511, "shifts_of_its_valence_and_conduction_edges_eV": [0.01, 0.01]}}, "structure_in_r²SCAN+rVV10": {"about": "The atoms within 5.5 Å of the plane where the domains were joined, in Å.", "cell": [[5.018, 0.0, 0.0], [0.0, 8.791, 0.0], [0.0, 3.138, 29.48]], "atoms": ["Zn -0.293 0.000 -5.100", "O 2.732 -0.001 -5.102", "Zn 2.215 1.883 -4.745", "O 0.222 1.885 -4.740", "Zn -0.293 5.653 -4.017", "O 2.732 5.649 -4.017", "Zn 2.214 7.531 -3.656", "O 0.222 7.535 -3.650", "Zn -0.289 2.512 -2.923", "O 2.733 2.512 -2.932", "Zn 2.219 4.394 -2.562", "O 0.224 4.396 -2.566", "Zn -0.285 8.167 -1.831", "O 2.734 8.160 -1.841", "Zn 2.251 1.249 -1.500", "O 0.202 1.255 -1.484", "Zn -0.253 5.045 -0.765", "O 2.711 5.028 -0.758", "Zn 2.256 6.899 -0.399", "O 0.203 6.912 -0.387", "Zn 0.248 1.892 0.401", "O 2.301 1.878 0.389", "Zn 2.757 3.746 0.766", "O -0.207 3.763 0.759", "Zn 0.253 7.542 1.502", "O 2.302 7.536 1.486", "Zn 2.789 0.623 1.833", "O -0.230 0.631 1.844", "Zn 0.285 4.397 2.563", "O 2.280 4.395 2.567", "Zn 2.793 6.279 2.926", "O -0.229 6.278 2.935", "Zn 0.290 1.260 3.658", "O 2.282 1.256 3.652", "Zn 2.798 3.138 4.018", "O -0.227 3.142 4.018", "Zn 0.290 6.907 4.747", "O 2.282 6.905 4.743", "Zn 2.797 8.790 5.102", "O -0.227 8.792 5.105"]}, "run_times": ["r²SCAN+rVV10 relaxation of the unit cell in our DFT code, with starts or steps proposed by the learned potential PET-MAD, and its Berry phases, 2 runs (4 atoms): 21 to 22 s each on 8 vCPUs (AMD EPYC).", "r²SCAN+rVV10 relaxations and elastic bands of a clean wall in our DFT code, with starts or steps proposed by the learned potential PET-MAD (108 atoms): 1,683 s on 8 vCPUs (AMD EPYC).", "r²SCAN+rVV10 single points in our DFT code, with a search for lower electronic states (108 atoms): 179 s on 8 vCPUs (AMD EPYC).", "LDA relaxation of the unit cell in our DFT code, with starts or steps proposed by the learned potential PET-MAD, and its Berry phases, 2 runs (4 atoms): 22 to 32 s each on 8 vCPUs (AMD EPYC).", "LDA single points in our DFT code, with a search for lower electronic states (108 atoms): 82 s on 8 vCPUs (AMD EPYC).", "HSE06 relaxation of the unit cell in our DFT code, with starts or steps proposed by the learned potential PET-MAD, 2 runs (4 atoms): 25 to 30 s each on 8 vCPUs (AMD EPYC).", "HSE06 single points in our DFT code, with a search for lower electronic states (108 atoms): 43 s on one H200.", "r²SCAN relaxation of the unit cell in our DFT code, with starts or steps proposed by the learned potential PET-MAD, and its Berry phases, 2 runs (4 atoms): 23 to 27 s each on 8 vCPUs (AMD EPYC).", "r²SCAN relaxations and elastic bands of a clean wall in our DFT code, with starts or steps proposed by the learned potential PET-MAD (108 atoms): 1,861 s on 8 vCPUs (AMD EPYC).", "r²SCAN single points in our DFT code, with a search for lower electronic states (108 atoms): 138 s on 8 vCPUs (AMD EPYC).", "PBEsol relaxation of the unit cell in our DFT code, with starts or steps proposed by the learned potential PET-MAD, and its Berry phases, 2 runs (4 atoms): 19 to 23 s each on 8 vCPUs (AMD EPYC).", "PBEsol relaxations and elastic bands of a clean wall in our DFT code, with starts or steps proposed by the learned potential PET-MAD (108 atoms): 1,387 s on 8 vCPUs (AMD EPYC).", "PBEsol single points in our DFT code, with a search for lower electronic states (108 atoms): 81 s on 8 vCPUs (AMD EPYC)."]}